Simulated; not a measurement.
{"formula": "NiMn2SnO6", "space_group": "P1", "property": "electric field gradients and quadrupole couplings", "method": {"name": "r²SCAN+U (U = 2.4 eV on Ni and 1.7 eV on Mn)", "program": "our DFT code", "known_error": "In our tests on 74 crystals, none a known magnet or with a U, 83 quadrupole couplings lay typically 10% from the measured ones, but small ones can be far off, and in four salts with nearly degenerate d orbitals Fe's Mössbauer splittings were mostly 1.6 to 3 times too large."}, "notes": ["The gradients are for atoms at rest. Vzz is the tensor's principal value of largest size. A coupling is the size of eQVzz/h, for the isotope's tabulated quadrupole moment Q (Stone, IAEA, INDC(NDS)-0833, 2021). A site's number counts its element's sites in the structure's order.", "Spin–orbit coupling is left out, which can move the gradients at and beside Sn. In our tests it moved some heavy elements' by next to nothing, and Bi's in Bi₂Se₃ by over half.", "The gradient at Ni is less sure than the known error says. In our repeats of gradients over 0.3 × 10²¹ V/m² that passed our other checks, our DFT code's and VASP's sizes differed by over a quarter at 17 of 48 sites of Ni and 12 of 44 of Ir, against 4% of all others.", "The gradients are those of the magnetic state, whose order, uneven filling of the orbitals or slight distortion can give a site a gradient or an asymmetry that the structure's symmetry forbids. Where it makes a site's atoms differ, the largest is given. An NQR line leaves out the hyperfine field of that order, which would split it.", "The remaining notes are on the crystal's structure and ground state.", "In our tests on oxides, the gap in r²SCAN with a U missed measured ones by 0.5 eV on average, and was about as often too wide as too narrow.", "r²SCAN+U can choose the wrong magnetic order, or give one to a crystal that really has none."], "caution": "Some of these results are doubtful; see the notes after them.", "structure": {"cell": {"a": 5.125, "b": 5.17, "c": 5.452, "alpha": 64.54, "beta": 62.16, "gamma": 60.52}, "sites": [["Ni", "1a", 0, 0, 0], ["Mn", "1a", 0.2953, 0.2949, 0.1045], ["Mn", "1a", 0.7938, 0.7975, 0.6083], ["Sn", "1a", 0.4953, 0.5005, 0.4967], ["O", "1a", 0.0957, 0.3987, 0.8289], ["O", "1a", 0.176, 0.8916, 0.3312], ["O", "1a", 0.4187, 0.7098, 0.7952], ["O", "1a", 0.5737, 0.2081, 0.2957], ["O", "1a", 0.6876, 0.0957, 0.8051], ["O", "1a", 0.9026, 0.5869, 0.3128]], "relaxed_in": "r²SCAN+U (U = 2.4 eV on Ni and 1.7 eV on Mn)", "starting_structure": "a calculated one from the Alexandria database"}, "values": {"sites": {"Ni": {"Vzz_1e21_V_per_m2": -2.14, "asymmetry": 0.59, "isotope": "61Ni", "quadrupole_coupling_size_MHz": 8.4, "highest_NQR_line_MHz": 4.44}, "Mn1": {"Vzz_1e21_V_per_m2": -2.26, "asymmetry": 0.48, "Vzz_axis": "towards a neighbouring O", "isotope": "55Mn", "quadrupole_coupling_size_MHz": 18.0, "highest_NQR_line_MHz": 5.2}, "Mn2": {"Vzz_1e21_V_per_m2": -2.39, "asymmetry": 0.52, "Vzz_axis": "at 88° to its shortest bond (to O)", "isotope": "55Mn", "quadrupole_coupling_size_MHz": 19.1, "highest_NQR_line_MHz": 5.47}, "Sn": {"Vzz_1e21_V_per_m2": 4.42, "asymmetry": 0.84}, "O1": {"Vzz_1e21_V_per_m2": -6.15, "asymmetry": 0.49, "isotope": "17O", "quadrupole_coupling_size_MHz": 3.8, "highest_NQR_line_MHz": 1.09}, "O2": {"Vzz_1e21_V_per_m2": -7.09, "asymmetry": 0.31, "isotope": "17O", "quadrupole_coupling_size_MHz": 4.39, "highest_NQR_line_MHz": 1.29}, "O3": {"Vzz_1e21_V_per_m2": -6.24, "asymmetry": 0.33, "isotope": "17O", "quadrupole_coupling_size_MHz": 3.86, "highest_NQR_line_MHz": 1.13}, "O4": {"Vzz_1e21_V_per_m2": -6.73, "asymmetry": 0.83, "isotope": "17O", "quadrupole_coupling_size_MHz": 4.17, "highest_NQR_line_MHz": 1.13}, "O5": {"Vzz_1e21_V_per_m2": -4.32, "asymmetry": 0.59, "isotope": "17O", "quadrupole_coupling_size_MHz": 2.67, "highest_NQR_line_MHz": 0.757}, "O6": {"Vzz_1e21_V_per_m2": -5.88, "asymmetry": 0.42, "isotope": "17O", "quadrupole_coupling_size_MHz": 3.64, "highest_NQR_line_MHz": 1.06}}}, "ground_state": {"method": "r²SCAN+U", "program": "our DFT code", "energy_above_hull_meV_per_atom": 69, "magnetic_order": "ferrimagnetic"}, "notes_on_the_results": {"notes": ["By Löwdin's projections, Mn1's d orbitals hold 5.02 electrons, and dxy + dx²−y² − (dxz + dyz)/2 − dz² is −0.32, with z along the axis of Vzz; Mn2's d orbitals hold 5.03 electrons, and dxy + dx²−y² − (dxz + dyz)/2 − dz² is −0.32, with z along the axis of Vzz. These counts move charge from anions to cations, so they compare only between sites with like neighbours, and to about 0.03 electron. A positive imbalance makes Vzz more positive, but uneven p orbitals, which aren't counted, often outweigh it.", "Where the asymmetry is near 1, Vzz's sign and axis say little.", "The remaining notes are on the crystal's structure and ground state.", "The electrons with a U may settle in several states, and this is the lowest that a search found in this cell."]}, "run_times": {"this_property": ["Our DFT code, r²SCAN+U single point with electric field gradients (10 atoms, 392 k-points, spin-polarised): 61 s on 16 vCPUs (AMD EPYC).", "Our DFT code, r²SCAN+U single point (10 atoms, 392 k-points, spin-polarised): 52 s on 16 vCPUs (AMD EPYC).", "Together these used 30 vCPU-minutes."]}}